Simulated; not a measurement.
{"formula": "Ba4CeV3O12", "space_group": "Im-3m", "property": "band gap", "method": {"name": "HSE06, without phonons or spin–orbit coupling", "program": "dft", "known_error": "In our tests on seven magnetic oxides of Ti or V, HSE06's gap was 0.9 to 2.2 eV wider than the measured one."}, "notes": ["Whether the gap is direct is left open, since the calculated cell is nearly 4 copies of a smaller one, whose bands it folds together.", "HSE06 can hold up moments and open a false gap in a compound that is really a metal, as many with one d electron or a mixed valence are.", "The remaining notes are on the crystal's structure and ground state.", "r²SCAN+U can choose the wrong magnetic order, or give one to a crystal that really has none.", "A U can give moments to a compound with one d electron that really has none, as it does the metal SrVO₃, and VO₂, whose ions really pair."], "values": {"band_gap_eV": 2.35, "gap_type": null, "least_direct_gap_eV": null, "sizes_of_the_largest_moments_within_atomic_spheres_μB": {"V": 0.79}}, "structure": {"cell": {"a": 8.139}, "sites": [["Ba", "8c", 0.25, 0.25, 0.25], ["Ce", "2a", 0, 0, 0], ["V", "6b", 0, 0.5, 0.5], ["O", "12d", 0.25, 0, 0.5], ["O", "12e", 0.2695, 0, 0]], "relaxed_in": "r²SCAN+U (U = 1 eV on Ce and 1 eV on V)", "starting_structure": "a calculated one from the Alexandria database"}, "ground_state": {"method": "r²SCAN+U", "program": "dft", "energy_above_hull_meV_per_atom": 111, "band_gap_eV": 0.84, "magnetic_order": "ferromagnetic"}, "run_times": {"this_property": ["HSE06 single point with band energies (20 atoms, 3×3×3 k-mesh, bands at 4 k-points, spin-polarised): 2.4 min on 16 vCPUs (Intel Xeon)."]}}